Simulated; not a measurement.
{"material": "amorphous Ta₀.₉Si₀.₁O₂.₄₅ on monolayer MoTe₂", "family": "amorphous insulators on monolayer channels", "design": {"channel": "MoTe2", "host": "Ta", "guest": "Si", "share": 0.1, "nitrogen": 0}, "what": "one periodic stack of amorphous Ta₀.₉Si₀.₁O₂.₄₅ and monolayer MoTe₂, with two interfaces", "formula": "Mo12Ta36H8O102Si4Te24", "method": "A stack is periodic, with one perfect trigonal prismatic sheet of 12 formula units between the two faces of a film of the insulator. The film was melted and quenched alone by the learned potential PET-MAD, with every mass set to 25 u, and four hydrogens on each face, which extra anions balance (two H₂O in an oxide). Restraints kept it within 21 Å, the anions apart, and each hydrogen on an anion near its face. That potential, with D3's dispersion, laid the sheet on the film and set the stack's height. Then r²SCAN+rVV10 relaxed its atoms for up to about eight steps at Γ, and r²SCAN at one other k-point lined up the sheet and the film's middle by the potentials at their atoms. The insulator's edges are medians over 6 cells of the glass alone, which PET-MAD quenched and r²SCAN relaxed. They are from PBE0 with 1/ε∞ of exact exchange, in one snapshot of PET-MAD's zero-point and 300 K vibrations. The sheet is cut from the 2H crystal, as r²SCAN+rVV10 relaxes that. Its edges are the free sheet's in HSE06, each moved as spin–orbit coupling moves r²SCAN's. The code is our DFT code, but for the crystal, the spin–orbit shifts and the glass's ε∞, which are VASP's.", "check_against_measurements": {"summary": "This method failed its check, against 20 barriers for holes by photoemission on MoS₂ and WS₂ of one or more layers. A change of insulator was 1.31 eV off (root mean square), where 0.5 was allowed and predicting no change gives 1.28. The values were 1.0 eV off, and the worst, one each of TiO₂ and ZnO, 2.5 eV. Three changes of channel on silica were 0.95 eV off, against 0.57. Six conduction edges by internal photoemission were from 0.4 eV too low to 1.4 eV too high. These figures are from before hydrogen was tethered to the anions in the melt. The channel's gap, which the barrier for electrons subtracts, is unchecked, as are the density, the permittivity and the bonds.", "properties": {}}, "caveats": ["The barriers rest on the dipoles of the film's faces, which the potential and the assumed amount of hydrogen set, and the standard errors leave that out. The potential feels no long-range field, and nothing keeps a film unpolarised. So a stack's barriers are for the film's middle, between faces whose own can differ by 2 eV. An insulator that is grown on a sheet may meet it quite differently, and its screening of the sheet's gap isn't included.", "A stack has a gap if r²SCAN gives it over 0.3 eV at its one k-point. The others are averaged in, and the mean is unsound if they are the majority.", "By our own rule, a cell is partly crystallised if its cations' strongest Bragg peak is over half a perfect crystal's. Glassy ones have 0.15 to 0.4 of it, and some lie between.", "The hybrid's gaps of these glasses can miss those of real films by about 2 eV either way. Silica's is 9.9 eV against a measured 8.9 (Afanas'ev and Stesmans, 2000).", "The quick quench leaves defects in some films, such as molecules of water, or silicon with under four anions."], "this_stack": {"electron_barrier_ev": -0.045, "hole_barrier_ev": 4.46, "r2scan_gap_at_one_k_point_ev": 0.421}, "mean_of_all_stacks": {"electron_barrier_ev": 0.47, "hole_barrier_ev": 3.946, "percent_with_a_gap": 93.75}, "partly_crystallised": false, "strongest_bragg_peak_of_the_cations": 0.247, "closest_pair_across_without_hydrogen": {"atoms": "Te–O", "angstrom": 2.86}, "hydrogens_on_no_anion": 0, "oxygens_with_two_or_more_hydrogens": 0, "silicons_with_under_four_anions": 0, "quench_ps": 14.1, "structure_from_learned_potential": {"lattice_angstrom": [[12.271, 0.0, 0.0], [-6.135, 10.627, 0.0], [0.0, 0.0, 25.797]], "sites_fractional": [["Mo", 0.1567, 0.7009, 0.0711], ["Te", 0.8251, 0.3697, 0.0018], ["Te", 0.8226, 0.3664, 0.1406], ["Mo", 0.3237, 0.0338, 0.0696], ["Te", 0.989, 0.7038, 0.0035], ["Te", 0.9904, 0.7018, 0.1413], ["Mo", 0.1573, 0.2024, 0.0695], ["Te", 0.823, 0.8667, 0.0018], ["Te", 0.8213, 0.8674, 0.1417], ["Mo", 0.3241, 0.5337, 0.0714], ["Te", 0.9884, 0.2006, 0.0008], ["Te", 0.9909, 0.2004, 0.1398], ["Mo", 0.4888, 0.8669, 0.07], ["Te", 0.1579, 0.5339, 0.0019], ["Te", 0.1574, 0.5344, 0.141], ["Mo", 0.4902, 0.3674, 0.0706], ["Te", 0.1547, 0.0326, 0.001], ["Te", 0.1593, 0.038, 0.1391], ["Mo", 0.6566, 0.7005, 0.0716], ["Te", 0.3245, 0.3687, 0.0005], ["Te", 0.3234, 0.3661, 0.1403], ["Mo", 0.8222, 0.0333, 0.0708], ["Te", 0.4901, 0.6993, 0.0014], ["Te", 0.4899, 0.7016, 0.1409], ["Mo", 0.6565, 0.2008, 0.0702], ["Te", 0.3213, 0.8649, 0.0001], ["Te", 0.3235, 0.8685, 0.14], ["Mo", 0.8227, 0.5346, 0.072], ["Te", 0.4906, 0.2012, 0.0003], ["Te", 0.4894, 0.1996, 0.1395], ["Mo", 0.9887, 0.869, 0.0723], ["Te", 0.6578, 0.5346, 0.0015], ["Te", 0.655, 0.5333, 0.1415], ["Mo", 0.9906, 0.368, 0.0712], ["Te", 0.6565, 0.0338, 0.0005], ["Te", 0.6541, 0.0331, 0.1394], ["O", 0.0471, 0.2601, 0.5199], ["O", 0.366, 0.4165, 0.4779], ["O", 0.1388, 0.0376, 0.7223], ["Ta", 0.8582, 0.274, 0.8176], ["Ta", 0.544, 0.5909, 0.2995], ["O", 0.082, 0.6348, 0.8118], ["O", 0.9002, 0.1589, 0.3329], ["O", 0.652, 0.227, 0.6778], ["O", 0.4801, 0.8162, 0.3834], ["Ta", 0.5085, 0.1413, 0.8056], ["O", 0.005, 0.1593, 0.4186], ["O", 0.0229, 0.8387, 0.65], ["O", 0.6356, 0.3461, 0.5104], ["Ta", 0.0538, 0.6115, 0.367], ["O", 0.0328, 0.4213, 0.6251], ["Ta", 0.9243, 0.467, 0.5715], ["Ta", 0.6468, 0.1941, 0.5185], ["O", 0.3482, 0.2935, 0.7324], ["O", 0.0684, 0.0566, 0.3453], ["Ta", 0.9846, 0.2994, 0.3754], ["Ta", 0.107, 0.1711, 0.5645], ["O", 0.1879, 0.1368, 0.5075], ["O", 0.4776, 0.0335, 0.7445], ["O", 0.5514, 0.9094, 0.2865], ["Ta", 0.0602, 0.5512, 0.6796], ["O", 0.6965, 0.3958, 0.3519], ["O", 0.3496, 0.908, 0.3638], ["O", 0.9018, 0.2823, 0.4395], ["O", 0.8919, 0.6007, 0.3776], ["O", 0.9391, 0.0234, 0.5297], ["O", 0.531, 0.9629, 0.6558], ["Ta", 0.6972, 0.5214, 0.5039], ["Ta", 0.195, 0.5916, 0.4899], ["O", 0.7973, 0.114, 0.8501], ["O", 0.3877, 0.7832, 0.7217], ["O", 0.27, 0.5446, 0.4373], ["Ta", 0.49, 0.5958, 0.7956], ["O", 0.4558, 0.9061, 0.4739], ["O", 0.5184, 0.2703, 0.2641], ["O", 0.5137, 0.3753, 0.6561], ["O", 0.2794, 0.0757, 0.3255], ["Ta", 0.9106, 0.9991, 0.3781], ["O", 0.9716, 0.4358, 0.3469], ["O", 0.0062, 0.184, 0.6201], ["O", 0.1465, 0.2277, 0.8057], ["O", 0.0178, 0.5849, 0.9163], ["O", 0.2832, 0.2574, 0.3873], ["O", 0.7049, 0.1845, 0.2863], ["Ta", 0.8894, 0.6898, 0.6731], ["O", 0.7425, 0.5119, 0.7008], ["O", 0.1576, 0.3741, 0.3682], ["Ta", 0.6414, 0.0746, 0.703], ["O", 0.3643, 0.1307, 0.6748], ["O", 0.5082, 0.1303, 0.3626], ["O", 0.2998, 0.8506, 0.8061], ["O", 0.8312, 0.3609, 0.8747], ["Ta", 0.7117, 0.028, 0.3031], ["O", 0.7882, 0.3125, 0.5707], ["Ta", 0.5798, 0.551, 0.6597], ["O", 0.7769, 0.9185, 0.3317], ["O", 0.8145, 0.9716, 0.4489], ["O", 0.6845, 0.5236, 0.4322], ["O", 0.0932, 0.6123, 0.4349], ["Ta", 0.1983, 0.9876, 0.6565], ["O", 0.3367, 0.1178, 0.8081], ["O", 0.2946, 0.9949, 0.5072], ["Ta", 0.1341, 0.3734, 0.7753], ["O", 0.5175, 0.0764, 0.5577], ["O", 0.6874, 0.6035, 0.3376], ["O", 0.4769, 0.7354, 0.8168], ["O", 0.8856, 0.9195, 0.8361], ["O", 0.8538, 0.5478, 0.5322], ["O", 0.402, 0.8136, 0.5877], ["O", 0.5216, 0.0136, 0.8397], ["O", 0.0494, 0.8923, 0.4978], ["O", 0.0936, 0.7756, 0.3375], ["O", 0.8056, 0.122, 0.678], ["O", 0.0429, 0.4787, 0.5228], ["Si", 0.4491, 0.2665, 0.6997], ["O", 0.2079, 0.6672, 0.6473], ["Ta", 0.8516, 0.7657, 0.8074], ["O", 0.5874, 0.1367, 0.4532], ["O", 0.7596, 0.1256, 0.5163], ["O", 0.859, 0.6399, 0.8491], ["O", 0.8863, 0.3805, 0.6909], ["O", 0.9404, 0.255, 0.7557], ["Ta", 0.5074, 0.9868, 0.4046], ["Ta", 0.3117, 0.422, 0.4076], ["Ta", 0.9034, 0.1476, 0.4825], ["O", 0.4663, 0.562, 0.6181], ["O", 0.1516, 0.9228, 0.2453], ["O", 0.8019, 0.0391, 0.2399], ["O", 0.2149, 0.6474, 0.34], ["O", 0.0117, 0.6588, 0.7185], ["O", 0.6586, 0.7184, 0.2527], ["Ta", 0.9414, 0.5417, 0.8561], ["Ta", 0.9695, 0.2647, 0.6732], ["O", 0.8503, 0.4304, 0.7848], ["O", 0.1487, 0.0676, 0.6089], ["Ta", 0.1453, 0.7846, 0.7728], ["O", 0.5626, 0.5119, 0.5415], ["O", 0.6954, 0.2032, 0.7748], ["O", 0.265, 0.3258, 0.5792], ["O", 0.3091, 0.568, 0.5375], ["O", 0.6681, 0.0441, 0.3761], ["O", 0.8549, 0.7563, 0.7341], ["Ta", 0.3858, 0.4726, 0.5479], ["O", 0.4487, 0.5198, 0.3686], ["O", 0.4753, 0.4783, 0.8469], ["Ta", 0.375, 0.9087, 0.5345], ["O", 0.2284, 0.8691, 0.7055], ["Ta", 0.3514, 0.836, 0.6547], ["O", 0.3158, 0.8382, 0.2691], ["Ta", 0.2295, 0.1586, 0.7708], ["O", 0.4239, 0.6508, 0.2932], ["Si", 0.2108, 0.1115, 0.3703], ["Si", 0.7429, 0.5378, 0.3738], ["O", 0.5485, 0.2887, 0.747], ["Ta", 0.4654, 0.8732, 0.784], ["O", 0.9405, 0.5802, 0.6288], ["O", 0.4839, 0.4552, 0.2602], ["Ta", 0.3871, 0.7687, 0.3217], ["Ta", 0.8911, 0.8748, 0.4836], ["O", 0.6317, 0.9538, 0.756], ["O", 0.7772, 0.7168, 0.5061], ["O", 0.3113, 0.4889, 0.7846], ["O", 0.0489, 0.8454, 0.8003], ["Ta", 0.6083, 0.2462, 0.3158], ["O", 0.2301, 0.746, 0.5156], ["O", 0.1244, 0.5051, 0.7346], ["O", 0.675, 0.6857, 0.8099], ["O", 0.198, 0.0268, 0.4209], ["O", 0.2852, 0.9272, 0.6119], ["O", 0.539, 0.588, 0.7245], ["O", 0.1239, 0.2999, 0.7065], ["Si", 0.1868, 0.0155, 0.4831], ["O", 0.7433, 0.6676, 0.634], ["Ta", 0.2336, 0.9062, 0.3066], ["O", 0.9164, 0.8627, 0.4108], ["O", 0.0391, 0.3838, 0.8333], ["O", 0.5856, 0.2708, 0.8559], ["Ta", 0.7413, 0.367, 0.7254], ["H", 0.7229, 0.7984, 0.2661], ["H", 0.8924, 0.0868, 0.2405], ["H", 0.1201, 0.9804, 0.2475], ["H", 0.4958, 0.3402, 0.2604], ["H", 0.5464, 0.4776, 0.8626], ["H", 0.8502, 0.974, 0.8404], ["H", 0.7066, 0.0589, 0.8523], ["H", 0.6718, 0.3113, 0.8696]]}, "structure_after_r2scan": {"lattice_angstrom": [[12.271, 0.0, 0.0], [-6.135, 10.627, 0.0], [0.0, 0.0, 25.797]], "sites_fractional": [["Mo", 0.1505, 0.7596, 0.066], ["Te", 0.815, 0.4254, 0.9979], ["Te", 0.8153, 0.4259, 0.1358], ["Mo", 0.3166, 0.0915, 0.0654], ["Te", 0.9837, 0.7628, 0.9971], ["Te", 0.9826, 0.7592, 0.1356], ["Mo", 0.1508, 0.2603, 0.0662], ["Te", 0.8167, 0.9259, 0.9959], ["Te", 0.8153, 0.9234, 0.1347], ["Mo", 0.3186, 0.5922, 0.0674], ["Te", 0.9834, 0.2601, 0.9964], ["Te", 0.9827, 0.2585, 0.1354], ["Mo", 0.4832, 0.9256, 0.0653], ["Te", 0.1537, 0.5922, 0.9978], ["Te", 0.1509, 0.5936, 0.1365], ["Mo", 0.4823, 0.425, 0.0653], ["Te", 0.15, 0.0935, 0.9961], ["Te", 0.151, 0.0935, 0.1353], ["Mo", 0.6494, 0.7581, 0.0652], ["Te", 0.316, 0.4265, 0.9962], ["Te", 0.318, 0.4253, 0.1366], ["Mo", 0.8155, 0.0917, 0.0658], ["Te", 0.4822, 0.7578, 0.9961], ["Te", 0.4855, 0.7608, 0.1362], ["Mo", 0.6484, 0.2576, 0.0662], ["Te", 0.3157, 0.9246, 0.9954], ["Te", 0.3181, 0.9261, 0.1353], ["Mo", 0.8159, 0.5934, 0.0658], ["Te", 0.4827, 0.2582, 0.9958], ["Te", 0.4821, 0.2589, 0.1352], ["Mo", 0.9835, 0.9276, 0.0662], ["Te", 0.6495, 0.5917, 0.9953], ["Te", 0.6483, 0.5913, 0.1352], ["Mo", 0.9837, 0.4266, 0.0665], ["Te", 0.6499, 0.0925, 0.9957], ["Te", 0.6484, 0.0913, 0.1358], ["O", 0.0517, 0.2485, 0.5214], ["O", 0.3831, 0.4149, 0.4804], ["O", 0.1443, 0.0189, 0.7227], ["Ta", 0.8702, 0.2702, 0.8205], ["Ta", 0.5509, 0.5802, 0.3021], ["O", 0.0791, 0.619, 0.8144], ["O", 0.8986, 0.1442, 0.3369], ["O", 0.6586, 0.2104, 0.6786], ["O", 0.473, 0.7954, 0.3841], ["Ta", 0.5176, 0.1267, 0.8074], ["O", 0.0081, 0.1465, 0.421], ["O", 0.0292, 0.8207, 0.6489], ["O", 0.6285, 0.3285, 0.5138], ["Ta", 0.0558, 0.601, 0.3659], ["O", 0.0327, 0.4056, 0.625], ["Ta", 0.921, 0.447, 0.5749], ["Ta", 0.6414, 0.1765, 0.5205], ["O", 0.3474, 0.2708, 0.7347], ["O", 0.068, 0.0402, 0.3498], ["Ta", 0.9923, 0.2877, 0.3763], ["Ta", 0.104, 0.1521, 0.5655], ["O", 0.1862, 0.1179, 0.5087], ["O", 0.4823, 0.0185, 0.7465], ["O", 0.5517, 0.8981, 0.2888], ["Ta", 0.0647, 0.5365, 0.6814], ["O", 0.6816, 0.3862, 0.3548], ["O", 0.3478, 0.8905, 0.3607], ["O", 0.9095, 0.2738, 0.4407], ["O", 0.8908, 0.5832, 0.3797], ["O", 0.9393, 0.0109, 0.5315], ["O", 0.535, 0.9473, 0.6585], ["Ta", 0.6922, 0.5048, 0.5111], ["Ta", 0.1825, 0.5699, 0.4902], ["O", 0.8008, 0.1133, 0.8551], ["O", 0.3919, 0.7675, 0.7233], ["O", 0.2462, 0.5035, 0.4402], ["Ta", 0.4979, 0.5839, 0.7903], ["O", 0.4466, 0.884, 0.4747], ["O", 0.5034, 0.2381, 0.2672], ["O", 0.5129, 0.3629, 0.6572], ["O", 0.2796, 0.0573, 0.3288], ["Ta", 0.9086, 0.9857, 0.3797], ["O", 0.9782, 0.4241, 0.349], ["O", 0.0058, 0.1681, 0.6209], ["O", 0.153, 0.2105, 0.8059], ["O", 0.0047, 0.6137, 0.9168], ["O", 0.2852, 0.2352, 0.3928], ["O", 0.7061, 0.1769, 0.2948], ["Ta", 0.8905, 0.674, 0.6727], ["O", 0.7558, 0.4979, 0.7009], ["O", 0.163, 0.3509, 0.3653], ["Ta", 0.6464, 0.0579, 0.706], ["O", 0.3695, 0.1168, 0.6742], ["O", 0.5063, 0.1142, 0.3672], ["O", 0.3008, 0.8314, 0.8068], ["O", 0.8582, 0.3661, 0.8782], ["Ta", 0.7121, 0.0189, 0.3042], ["O", 0.781, 0.297, 0.5754], ["Ta", 0.5739, 0.5373, 0.6513], ["O", 0.7785, 0.9082, 0.3319], ["O", 0.8144, 0.9619, 0.451], ["O", 0.6889, 0.5111, 0.439], ["O", 0.1051, 0.6166, 0.4341], ["Ta", 0.2015, 0.9713, 0.6574], ["O", 0.3464, 0.1028, 0.8105], ["O", 0.2858, 0.9704, 0.5111], ["Ta", 0.1419, 0.3549, 0.7756], ["O", 0.5149, 0.0553, 0.5591], ["O", 0.6903, 0.6039, 0.347], ["O", 0.4735, 0.7144, 0.8165], ["O", 0.9015, 0.9236, 0.8325], ["O", 0.8455, 0.531, 0.5381], ["O", 0.4072, 0.7975, 0.5895], ["O", 0.5218, 0.9946, 0.8414], ["O", 0.0409, 0.8733, 0.5004], ["O", 0.0899, 0.7563, 0.3305], ["O", 0.8099, 0.1028, 0.6808], ["O", 0.0269, 0.4578, 0.5202], ["Si", 0.4511, 0.2522, 0.7004], ["O", 0.2123, 0.6504, 0.6488], ["Ta", 0.8548, 0.7649, 0.8048], ["O", 0.5826, 0.1145, 0.4564], ["O", 0.7646, 0.1206, 0.5181], ["O", 0.8412, 0.626, 0.8425], ["O", 0.8919, 0.3644, 0.6926], ["O", 0.9466, 0.2424, 0.7575], ["Ta", 0.5013, 0.9654, 0.4046], ["Ta", 0.3119, 0.4003, 0.4095], ["Ta", 0.9066, 0.1387, 0.4836], ["O", 0.4518, 0.5562, 0.619], ["O", 0.1591, 0.9211, 0.2433], ["O", 0.7975, 0.0424, 0.2408], ["O", 0.2138, 0.6306, 0.3391], ["O", 0.0181, 0.645, 0.7194], ["O", 0.6668, 0.7034, 0.2552], ["Ta", 0.9365, 0.5431, 0.8585], ["Ta", 0.9707, 0.2485, 0.6752], ["O", 0.8495, 0.4115, 0.7867], ["O", 0.1513, 0.0531, 0.6106], ["Ta", 0.1465, 0.7681, 0.7742], ["O", 0.5642, 0.4932, 0.5578], ["O", 0.7013, 0.186, 0.7748], ["O", 0.2631, 0.3091, 0.5794], ["O", 0.2963, 0.5452, 0.5379], ["O", 0.6635, 0.0234, 0.3792], ["O", 0.8651, 0.7495, 0.732], ["Ta", 0.3811, 0.4591, 0.5506], ["O", 0.4449, 0.503, 0.3709], ["O", 0.5033, 0.4703, 0.8375], ["Ta", 0.3706, 0.8864, 0.5366], ["O", 0.2343, 0.8544, 0.7069], ["Ta", 0.3556, 0.8196, 0.6568], ["O", 0.3153, 0.8201, 0.2671], ["Ta", 0.2326, 0.135, 0.7737], ["O", 0.4281, 0.6368, 0.2938], ["Si", 0.2104, 0.0898, 0.3736], ["Si", 0.7416, 0.5278, 0.3791], ["O", 0.553, 0.2743, 0.7469], ["Ta", 0.4679, 0.8554, 0.7869], ["O", 0.9453, 0.5656, 0.6303], ["O", 0.4967, 0.4406, 0.2666], ["Ta", 0.3863, 0.7529, 0.3199], ["Ta", 0.8833, 0.8577, 0.486], ["O", 0.6335, 0.9344, 0.7578], ["O", 0.7672, 0.7011, 0.51], ["O", 0.3196, 0.4717, 0.7819], ["O", 0.0564, 0.8363, 0.8009], ["Ta", 0.6016, 0.2329, 0.3202], ["O", 0.2239, 0.7219, 0.5215], ["O", 0.1285, 0.4893, 0.7358], ["O", 0.6816, 0.6982, 0.8032], ["O", 0.1939, 0.0017, 0.4236], ["O", 0.2894, 0.9099, 0.6134], ["O", 0.5454, 0.5728, 0.719], ["O", 0.1259, 0.2816, 0.7063], ["Si", 0.1805, 0.9929, 0.4857], ["O", 0.7462, 0.6536, 0.6339], ["Ta", 0.2318, 0.8914, 0.3017], ["O", 0.9085, 0.8456, 0.4138], ["O", 0.0517, 0.3626, 0.8343], ["O", 0.6026, 0.2536, 0.8573], ["Ta", 0.7435, 0.3496, 0.7263], ["H", 0.7343, 0.7842, 0.2664], ["H", 0.8791, 0.1028, 0.2273], ["H", 0.172, 0.9909, 0.2216], ["H", 0.4901, 0.3133, 0.2627], ["H", 0.5733, 0.4862, 0.8596], ["H", 0.8615, 0.972, 0.8415], ["H", 0.7143, 0.0594, 0.8662], ["H", 0.6802, 0.2952, 0.8772]]}, "definitions": "The barrier for holes is the channel's valence edge less the insulator's, and that for electrons is the insulator's conduction edge less the channel's. By our own rule, the glass's valence edge passes over one filled level for every 20 anions, which in oxides usually puts it 0.2 to 0.7 eV under the highest, and with nitrogen can put it further. Its conduction edge passes over up to as many empty levels that are spread over fewer than ten atoms.", "run_times": ["r²SCAN and HSE06 on the channel in our DFT code, 2 runs (3 to 12 atoms): 17 to 235 s each on 16 vCPUs (AMD EPYC, Intel Xeon).", "melt, quench and vibrations of the glass with PET-MAD, 6 runs (100 atoms): 1,555 to 1,980 s each on 4 vCPUs (AMD EPYC).", "r²SCAN relaxation of the glass in our DFT code, 6 runs (100 atoms): 198 to 371 s each on 16 vCPUs (AMD EPYC, Intel Xeon).", "levels of the glass in our DFT code, once with HSE06 and twice with dielectric-dependent PBE0, 6 runs (100 atoms): 230 to 503 s each on 16 vCPUs (AMD EPYC, Intel Xeon).", "melt and quench of the film with PET-MAD, 16 runs (150 atoms): 1,159 to 2,894 s each on 4 vCPUs (AMD EPYC, Intel Xeon).", "relaxation of the sheet on the film with PET-MAD and D3, 16 runs (186 atoms): 396 to 979 s each on 4 vCPUs (AMD EPYC, Intel Xeon).", "r²SCAN+rVV10 relaxation of the stack in our DFT code, 16 runs (186 atoms): 117 to 529 s each on 16 vCPUs (AMD EPYC, Intel Xeon)."]}